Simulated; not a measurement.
{"formula": "Li4AgCu3F12", "space_group": "Im-3", "property": "electric field gradients and quadrupole couplings", "method": {"name": "r²SCAN+U (U = 3 eV on Cu)", "program": "dft", "known_error": "In our tests on 74 crystals, none a known magnet or with a U, 83 quadrupole couplings lay typically 10% from the measured ones, but small ones can be far off, and in four salts with nearly degenerate d orbitals Fe's Mössbauer splittings were mostly 1.6 to 3 times too large."}, "notes": ["The gradients are for atoms at rest. Vzz is the tensor's principal value of largest size. A coupling is the size of eQVzz/h, for the isotope's tabulated quadrupole moment Q (Stone, IAEA, INDC(NDS)-0833, 2021).", "The gradients are those of the magnetic state, whose order, uneven filling of the orbitals or slight distortion can give a site a gradient or an asymmetry that the structure's symmetry forbids. Where it makes a site's atoms differ, the largest is given. An NQR line leaves out the hyperfine field of that order, which would split it.", "The remaining notes are on the crystal's structure and ground state.", "r²SCAN+U can choose the wrong magnetic order, or give one to a crystal that really has none."], "caution": "Some of these results are doubtful; see the notes after them.", "values": {"sites": {"Li": {"Vzz_1e21_V_per_m2": 0.03}, "Ag": {"Vzz_1e21_V_per_m2": 0.0}, "Cu": {"Vzz_1e21_V_per_m2": -17.2, "asymmetry": 0.11, "Vzz_axis": "along ⟨100⟩", "isotope": "63Cu", "quadrupole_coupling_size_MHz": 91.8, "highest_NQR_line_MHz": 46.0}, "F": {"Vzz_1e21_V_per_m2": 10.3, "asymmetry": 0.07}}}, "structure": {"cell": {"a": 7.357}, "sites": [["Li", "8c", 0.25, 0.25, 0.25], ["Ag", "2a", 0, 0, 0], ["Cu", "6b", 0, 0.5, 0.5], ["F", "24g", 0, 0.1735, 0.3142]], "relaxed_in": "r²SCAN+U (U = 3 eV on Cu)", "starting_structure": "a calculated one from the Alexandria database"}, "ground_state": {"method": "r²SCAN+U", "program": "dft", "energy_above_hull_meV_per_atom": 43, "magnetic_order": "ferrimagnetic", "kind_of_order_is_decided_in_this_method": false}, "notes_on_the_results": {"notes": ["Among the atoms of Cu, Vzz lies along 3 different directions.", "By Löwdin's projections, Cu's d orbitals hold 9.14 electrons, and dxy + dx²−y² − (dxz + dyz)/2 − dz² is −0.77, with z along the axis of Vzz. These counts move charge from anions to cations, so they compare only between sites with like neighbours, and to about 0.03 electron. A positive imbalance makes Vzz more positive, but uneven p orbitals, which aren't counted, often outweigh it.", "At Li and F, a coarser mesh of k-points may change the gradient by up to a quarter, or by 0.04 × 10²¹ V/m² where it is small.", "At Li the asymmetry comes out as 0.00, and 7Li's coupling and highest NQR line as 0.027 and 0.013 MHz. Only Vzz is given as a value, and it shows only that the gradient is near zero, since in a metal so small a one may be mostly the k-mesh's noise.", "The remaining notes are on the crystal's structure and ground state.", "The magnetic order is undecided, since the lowest states are too close to rank with confidence.", "The electrons with a U may settle in several states, and this is the lowest that a search found in this cell.", "The ground state's Fermi level lies less than 0.1 eV below a gap of about 2.9 eV, with 1 hole between them for every 20 atoms. A functional without exact exchange, or a high symmetry, can spread out a carrier that the real crystal traps.", "The crystal comes out as a metal with its U, which suits insulators: a U favours moments, and an order of charges or orbitals that would open a gap can be missed."]}, "run_times": {"this_property": ["r²SCAN+U single point with electric field gradients, 2 runs (20 atoms, spin-polarised): 36 s (8×8×8 k-mesh) and 44 s (864 k-points) on 16 vCPUs (Intel Xeon).", "r²SCAN+U single point (20 atoms, 8×8×8 k-mesh, spin-polarised): 36 s on 16 vCPUs (Intel Xeon).", "Together these used 31 vCPU-minutes."]}}